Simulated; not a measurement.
{"material": "amorphous SiO₂/largely crystalline HfO₂ with an oxide layer of 50% Cs and 50% Sc", "family": "dipole layers between amorphous silica and largely crystalline hafnia", "design": {"dopant": "Cs", "codopant": "Sc", "share": 50}, "added_cations_1e14_per_cm2": {"Cs": 3.63, "Sc": 3.63}, "method": "Learned potentials made this structure. NEP89 quenched the two films, and PET-MAD relaxed them, and then, with every mass set to 25 u, melted the middle of the stack at 5000 K, held it at 3200 K for 4.5 ps, cooled it to 1400 K in 9 ps and then to 100 K, and relaxed it. r²SCAN at 500 eV (PAW, Γ point, dipole correction) then relaxed it for up to 12 steps, towards 0.12 eV/Å. Atoms tagged 0 stayed where the potentials put them, and those tagged 2 moved as one body. The undoped stacks' and crystalline oxides' values were calculated beforehand in the DFT code, with the same PAW files. A threshold shift is the vacuum step of a blank, which is the same stack with a layer of HfO₂, less this stack's.", "check_against_measurements": "This method missed its check: for six elements, differences between mean shifts were 0.32 V off, where 0.25 was allowed and predicting no change gives 0.44. That supports a large change's direction, and not its size. The other quantities are unchecked. No measured shift was compared for Cs. Measured with Sc alone, in other stacks: −0.05 V for a whole film of its oxide, with fixed charge taken out (Adachi et al., ECS Transactions 11(4), 157, 2007).", "limits": "There is no silicon channel, gate metal or fixed charge, and the layer was put at the interface by hand. The potentials have no explicit long-range electrostatics. PET-MAD's energies favour large dipoles more than r²SCAN's do, so it probably exaggerates differences between layers. The slab's free faces can set its gap. The melt's height is fixed by an assumed volume for each oxide, which the added thickness mostly repeats.", "note": "This is one small glass. Its step scatters from glass to glass by 0.6 to 1.2 V, depending on the layer, so only the mean of many is a prediction. A state's shares are as the DFT code divides it among the atoms, and another division would give other shares.", "zero_of_the_shifts": "The blank only adds HfO₂ to HfO₂, which should shift nothing, yet its vacuum step lies 0.26 ± 0.05 V from that of the stack with no layer, for an unknown cause. So the zero of these shifts is unsure by about that much, and those from the blank were mostly more negative than the measured ones.", "threshold_shift_of_all_cells_V": {"mean": -1.004, "standard_error": 0.094, "cells": 127, "mean_from_the_stack_with_no_layer": -0.738}, "r2SCAN": {"vacuum_step_hafnia_less_silica_eV": -2.181, "slab_gap_eV": 2.704, "highest_filled_state_shares": {"O": 0.93, "Si": 0.05, "Hf": 0.0, "Cs": 0.02, "Sc": 0.0}, "lowest_empty_state_shares": {"O": 0.39, "Si": 0.0, "Hf": 0.6, "Cs": 0.0, "Sc": 0.01}, "threshold_shift_V": 0.237, "largest_force_left_eV_per_angstrom": 0.083, "dopants": {"Cs": {"effective_coordination_number": 6.59, "oxygen_bond_angstrom": 3.181, "share_of_its_oxygens_on_Si": 0.85, "share_of_its_oxygens_on_Hf": 0.19}, "Sc": {"effective_coordination_number": 5.12, "oxygen_bond_angstrom": 2.095, "share_of_its_oxygens_on_Si": 0.29, "share_of_its_oxygens_on_Hf": 0.76}}, "Si_O_Si_bridges": 44, "oxygens_on_one_Si": 9, "O_O_bonds": 0}, "structure_from_the_learned_potentials": {"cell_angstrom": [10.5, 10.5, 30.0], "elements": "O O O O O Si Si O Si Si Si Si O O O O O O Si O O O Si O Si Si O Si Si O O O O O O Si O O O O Si O O O O Si Si Si O O O Si Si Si O O O O O O O Si O O O Si O O Si Si O O Hf Hf O Hf Hf O Hf O O O O O Hf O O O O Hf O O Hf Hf Hf Hf Hf O Hf O O Hf Hf O O O O O O O O Hf O O Hf O Hf O O O O O Hf O O Hf O O O O O Hf O O O O Hf O Hf O O O Hf O Cs O O O Sc O Cs Sc Sc O Cs O O Cs O Sc", "tags": "1110001010101101001111000100110001011100111010110101001111011100011100002121211222111211111221211111222121112222222222212111111221222111211212221111111111111111", "positions_angstrom": [[7.682, 0.82, 10.216], [1.325, 7.86, 9.923], [1.501, 10.263, 11.474], [3.056, 2.138, 5.511], [9.836, 2.84, 7.803], [6.588, 8.017, 8.76], [1.579, 9.348, 12.925], [6.633, 6.939, 7.556], [2.836, 8.254, 9.558], [5.746, 5.693, 7.068], [5.325, 2.704, 14.212], [9.728, 3.36, 6.249], [9.423, 9.428, 10.555], [3.068, 1.99, 10.892], [7.892, 8.933, 8.606], [3.732, 8.356, 10.877], [4.562, 0.267, 6.678], [6.863, 2.815, 7.743], [6.567, 7.543, 11.85], [1.123, 2.11, 12.553], [5.182, 2.173, 12.654], [6.5, 7.372, 10.234], [1.737, 2.535, 6.344], [1.404, 1.349, 7.42], [3.181, 6.99, 6.924], [0.674, 6.41, 10.202], [0.522, 5.616, 8.753], [4.098, 9.515, 7.544], [9.481, 8.208, 11.571], [5.599, 4.286, 14.126], [2.936, 9.624, 8.696], [5.341, 8.984, 8.434], [10.031, 4.957, 6.374], [4.915, 0.229, 10.951], [1.696, 6.51, 6.522], [1.57, 1.37, 11.186], [6.127, 6.134, 12.479], [5.178, 6.786, 14.894], [3.284, 7.019, 8.558], [5.412, 4.876, 8.429], [4.376, 9.498, 11.861], [0.601, 1.752, 9.911], [8.07, 7.92, 12.346], [1.871, 3.975, 7.113], [3.884, 2.388, 14.956], [6.883, 3.196, 6.149], [2.108, 6.177, 12.972], [1.153, 4.643, 15.655], [3.531, 8.483, 6.422], [1.301, 5.548, 14.304], [0.426, 2.668, 5.388], [5.066, 5.768, 13.712], [5.512, 3.273, 8.544], [0.095, 1.511, 8.376], [9.7, 6.766, 10.777], [1.26, 10.268, 14.268], [1.443, 5.744, 11.505], [2.204, 7.78, 13.172], [6.562, 4.777, 6.019], [5.693, 8.765, 12.446], [0.008, 8.62, 12.729], [8.495, 10.222, 9.455], [9.449, 0.382, 8.278], [4.343, 6.039, 6.343], [8.344, 2.953, 5.541], [4.662, 1.808, 11.146], [5.446, 2.792, 10.086], [3.586, 5.543, 13.019], [0.892, 5.282, 7.214], [4.426, 1.811, 6.302], [4.299, 2.592, 7.725], [5.72, 2.302, 5.453], [7.408, 1.75, 24.182], [0.415, 2.667, 20.547], [2.155, 0.607, 24.601], [0.465, 7.964, 20.427], [3.907, 1.757, 24.181], [5.51, 1.578, 20.516], [9.114, 0.067, 19.378], [2.152, 5.861, 24.609], [0.405, 3.01, 22.602], [9.155, 8.3, 24.55], [5.622, 6.866, 20.57], [2.197, 1.589, 17.456], [3.859, 2.767, 20.588], [5.66, 0.607, 24.604], [3.689, 3.81, 18.924], [10.22, 4.624, 16.433], [0.181, 1.328, 18.944], [7.424, 2.7, 20.478], [7.471, 1.276, 18.936], [0.403, 5.536, 22.794], [3.903, 7.011, 24.179], [0.255, 2.607, 17.211], [9.156, 9.668, 23.072], [5.665, 5.239, 18.965], [7.343, 7.892, 20.445], [5.699, 4.132, 20.771], [9.191, 5.356, 19.286], [0.298, 9.321, 18.915], [9.153, 5.859, 24.612], [0.404, 1.753, 24.182], [5.656, 9.672, 23.076], [7.723, 3.845, 18.86], [5.655, 5.863, 24.608], [2.109, 9.355, 20.888], [5.668, 9.38, 20.921], [2.097, 4.16, 20.91], [7.408, 0.285, 22.784], [5.654, 3.049, 24.556], [9.156, 3.045, 24.564], [2.154, 9.674, 23.072], [2.152, 8.302, 24.545], [0.404, 8.262, 22.592], [7.406, 7.008, 24.181], [0.404, 0.289, 22.786], [9.155, 4.418, 23.089], [7.414, 3.008, 22.603], [5.651, 8.303, 24.551], [3.907, 9.532, 18.936], [3.906, 8.263, 22.592], [0.363, 3.877, 18.906], [2.189, 5.353, 19.057], [2.216, 6.848, 20.539], [9.129, 1.567, 20.841], [5.72, 0.075, 19.15], [7.426, 6.381, 18.818], [7.41, 8.257, 22.594], [3.904, 5.535, 22.796], [2.249, 1.583, 20.468], [3.908, 0.289, 22.788], [5.655, 4.423, 23.086], [2.157, 3.048, 24.556], [7.391, 9.28, 18.926], [9.146, 6.849, 20.669], [9.202, 4.137, 20.945], [0.403, 7.01, 24.178], [0.406, 6.442, 18.874], [3.911, 8.026, 20.398], [9.154, 0.602, 24.602], [9.14, 9.361, 20.955], [7.407, 5.535, 22.795], [2.152, 4.421, 23.085], [3.907, 3.01, 22.599], [8.037, 6.581, 15.393], [9.017, 1.904, 16.805], [5.186, 1.368, 17.656], [2.277, 4.796, 16.866], [3.832, 2.811, 17.031], [1.186, 2.994, 15.324], [3.292, 8.373, 16.03], [7.004, 2.458, 17.084], [2.076, 1.559, 14.177], [3.357, 9.971, 13.024], [8.568, 0.625, 13.348], [6.521, 2.101, 15.115], [3.95, 6.433, 18.756], [8.42, 3.618, 10.602], [5.658, 4.063, 17.304], [1.972, 0.122, 19.059]]}, "structure_after_r2SCAN": {"cell_angstrom": [10.5, 10.5, 30.0], "elements": "O O O O O Si Si O Si Si Si Si O O O O O O Si O O O Si O Si Si O Si Si O O O O O O Si O O O O Si O O O O Si Si Si O O O Si Si Si O O O O O O O Si O O O Si O O Si Si O O Hf Hf O Hf Hf O Hf O O O O O Hf O O O O Hf O O Hf Hf Hf Hf Hf O Hf O O Hf Hf O O O O O O O O Hf O O Hf O Hf O O O O O Hf O O Hf O O O O O Hf O O O O Hf O Hf O O O Hf O Cs O O O Sc O Cs Sc Sc O Cs O O Cs O Sc", "tags": "1110001010101101001111000100110001011100111010110101001111011100011100002121211222111211111221211111222121112222222222212111111221222111211212221111111111111111", "positions_angstrom": [[7.661, 0.818, 10.197], [1.277, 7.881, 9.872], [1.434, 10.181, 11.402], [3.056, 2.138, 5.511], [9.836, 2.84, 7.803], [6.588, 8.017, 8.76], [1.484, 9.283, 12.846], [6.633, 6.939, 7.556], [2.805, 8.246, 9.536], [5.746, 5.693, 7.068], [5.262, 2.578, 13.995], [9.728, 3.36, 6.249], [9.373, 9.409, 10.56], [3.05, 1.849, 10.714], [7.892, 8.933, 8.606], [3.68, 8.296, 10.874], [4.562, 0.267, 6.678], [6.863, 2.815, 7.743], [6.494, 7.516, 11.833], [1.161, 2.04, 12.472], [5.137, 2.022, 12.487], [6.46, 7.372, 10.225], [1.737, 2.535, 6.344], [1.404, 1.349, 7.42], [3.181, 6.99, 6.924], [0.667, 6.421, 10.167], [0.522, 5.616, 8.753], [4.098, 9.515, 7.544], [9.416, 8.156, 11.53], [5.62, 4.135, 13.919], [2.936, 9.624, 8.696], [5.341, 8.984, 8.434], [10.031, 4.957, 6.374], [4.908, 0.108, 10.816], [1.696, 6.51, 6.522], [1.562, 1.29, 11.112], [6.04, 6.097, 12.41], [5.344, 6.576, 14.937], [3.284, 7.019, 8.558], [5.412, 4.876, 8.429], [4.331, 9.466, 11.812], [0.552, 1.738, 9.91], [8.007, 7.876, 12.314], [1.871, 3.975, 7.113], [3.798, 2.343, 14.703], [6.883, 3.196, 6.149], [2.076, 6.164, 12.905], [0.93, 4.585, 15.395], [3.531, 8.483, 6.422], [1.086, 5.554, 14.1], [0.426, 2.668, 5.388], [5.092, 5.652, 13.695], [5.512, 3.273, 8.544], [0.095, 1.511, 8.376], [9.682, 6.726, 10.75], [1.168, 10.16, 14.198], [1.501, 5.744, 11.411], [2.195, 7.768, 13.089], [6.562, 4.777, 6.019], [5.618, 8.722, 12.473], [-0.049, 8.519, 12.691], [8.484, 10.226, 9.438], [9.449, 0.382, 8.278], [4.343, 6.039, 6.343], [8.344, 2.953, 5.541], [4.636, 1.686, 10.994], [5.444, 2.749, 10.055], [3.537, 5.528, 13.139], [0.892, 5.282, 7.214], [4.426, 1.811, 6.302], [4.299, 2.592, 7.725], [5.72, 2.302, 5.453], [7.215, 1.542, 23.736], [0.256, 2.455, 20.12], [1.962, 0.399, 24.156], [0.264, 7.78, 19.983], [3.714, 1.549, 23.736], [5.339, 1.379, 20.129], [8.937, -0.122, 18.926], [1.959, 5.653, 24.164], [0.211, 2.802, 22.157], [8.962, 8.092, 24.105], [5.439, 6.673, 20.157], [1.994, 1.392, 16.944], [3.699, 2.568, 20.162], [5.466, 0.399, 24.159], [3.515, 3.681, 18.548], [9.985, 4.509, 16.162], [0.022, 1.129, 18.522], [7.261, 2.514, 20.048], [7.278, 1.076, 18.529], [0.209, 5.328, 22.349], [3.709, 6.803, 23.734], [0.065, 2.438, 16.818], [8.962, 9.46, 22.627], [5.453, 5.086, 18.542], [7.164, 7.687, 19.995], [5.534, 3.939, 20.332], [9.016, 5.157, 18.834], [0.103, 9.121, 18.454], [8.959, 5.651, 24.167], [0.211, 1.545, 23.737], [5.463, 9.464, 22.631], [7.595, 3.629, 18.414], [5.461, 5.655, 24.163], [1.896, 9.174, 20.442], [5.489, 9.176, 20.491], [1.914, 3.948, 20.504], [7.214, 0.077, 22.339], [5.461, 2.841, 24.111], [8.963, 2.837, 24.119], [1.961, 9.466, 22.627], [1.958, 8.094, 24.1], [0.211, 8.054, 22.147], [7.212, 6.8, 23.736], [0.211, 0.081, 22.341], [8.961, 4.21, 22.644], [7.221, 2.8, 22.158], [5.458, 8.095, 24.106], [3.718, 9.362, 18.536], [3.712, 8.055, 22.148], [0.213, 3.686, 18.519], [1.997, 5.192, 18.671], [2.019, 6.669, 20.152], [8.956, 1.36, 20.398], [5.539, -0.119, 18.759], [7.236, 6.182, 18.398], [7.216, 8.049, 22.149], [3.711, 5.327, 22.351], [2.103, 1.392, 19.975], [3.715, 0.081, 22.343], [5.462, 4.215, 22.641], [1.964, 2.84, 24.111], [7.204, 9.081, 18.475], [8.953, 6.646, 20.228], [9.01, 3.937, 20.507], [0.21, 6.802, 23.733], [0.222, 6.272, 18.465], [3.717, 7.831, 19.964], [8.96, 0.394, 24.157], [8.95, 9.164, 20.501], [7.214, 5.327, 22.35], [1.959, 4.213, 22.64], [3.714, 2.802, 22.154], [8.209, 6.909, 15.251], [8.86, 1.677, 16.422], [4.964, 1.194, 17.319], [2.066, 4.734, 16.574], [3.688, 2.662, 16.72], [1.007, 2.965, 15.012], [3.595, 8.525, 15.643], [6.865, 2.279, 16.76], [2.027, 1.422, 14.098], [3.316, 10.015, 12.949], [8.524, 0.636, 13.132], [6.405, 1.86, 14.861], [3.758, 6.296, 18.365], [8.429, 3.652, 10.559], [5.473, 3.853, 16.941], [1.786, -0.08, 18.582]]}, "run_times": ["melt and quench of 2 cells with the learned potential PET-MAD, 64 runs (160 atoms): 2,066 to 4,854 s each on 4 vCPUs (AMD EPYC, Intel Xeon).", "r²SCAN relaxation, 127 runs (160 atoms): 124 to 1,353 s each on 16 vCPUs (AMD EPYC, Intel Xeon).", "HSE06 single point, 4 runs (160 atoms): 469 to 1,361 s each on 16 vCPUs (AMD EPYC, Intel Xeon)."]}